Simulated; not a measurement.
{"formula": "HfZrTiNi2Pd2As4", "space_group": "Pm", "property": "electric field gradients and quadrupole couplings", "method": {"name": "r²SCAN", "program": "our DFT code", "known_error": "In our tests on 74 crystals, 83 quadrupole couplings of various elements lay typically 10% from the measured ones, and within 25% four times in five, though small ones can be far off."}, "notes": ["The gradients are for atoms at rest. Vzz is the tensor's principal value of largest size. A coupling is the size of eQVzz/h, for the isotope's tabulated quadrupole moment Q (Stone, IAEA, INDC(NDS)-0833, 2021). A site's number counts its element's sites in the structure's order.", "Spin–orbit coupling is left out, which can move the gradients at and beside Hf. In our tests it moved some heavy elements' by next to nothing, and Bi's in Bi₂Se₃ by over half."], "caution": "Some of these results are doubtful; see the notes after them.", "structure": {"cell": {"a": 6.445, "b": 3.823, "c": 7.367, "beta": 90.64}, "sites": [["Hf", "1a", 0, 0, 0], ["Zr", "1b", 0.0741, 0.5, 0.612], ["Ti", "1b", 0.564, 0.5, 0.486], ["Ni", "1a", 0.9203, 0, 0.3598], ["Ni", "1b", 0.1615, 0.5, 0.2495], ["Pd", "1a", 0.3844, 0, 0.7423], ["Pd", "1b", 0.6837, 0.5, 0.8789], ["As", "1a", 0.2993, 0, 0.3977], ["As", "1a", 0.7797, 0, 0.6605], ["As", "1b", 0.2896, 0.5, 0.9504], ["As", "1b", 0.7788, 0.5, 0.2063]], "relaxed_in": "r²SCAN", "starting_structure": "a calculated one from the Open Quantum Materials Database"}, "values": {"sites": {"Hf": {"Vzz_1e21_V_per_m2": 12.5, "asymmetry": 0.6, "isotope": "177Hf", "quadrupole_coupling_size_MHz": 1015, "highest_NQR_line_MHz": 209}, "Zr": {"Vzz_1e21_V_per_m2": -2.61, "asymmetry": 0.61, "isotope": "91Zr", "quadrupole_coupling_size_MHz": 11.1, "highest_NQR_line_MHz": 3.13}, "Ti": {"Vzz_1e21_V_per_m2": -1.97, "asymmetry": 0.65, "isotope": "49Ti", "quadrupole_coupling_size_MHz": 11.8, "highest_NQR_line_MHz": 2.41}, "Ni1": {"Vzz_1e21_V_per_m2": 3.59, "asymmetry": 0.14, "isotope": "61Ni", "quadrupole_coupling_size_MHz": 14.1, "highest_NQR_line_MHz": 7.06}, "Ni2": {"Vzz_1e21_V_per_m2": -1.96, "asymmetry": 0.16, "isotope": "61Ni", "quadrupole_coupling_size_MHz": 7.67, "highest_NQR_line_MHz": 3.85}, "Pd1": {"Vzz_1e21_V_per_m2": null}, "Pd2": {"Vzz_1e21_V_per_m2": null}, "As1": {"Vzz_1e21_V_per_m2": 10.7, "asymmetry": 0.19, "Vzz_axis": "towards a neighbouring Pd", "isotope": "75As", "quadrupole_coupling_size_MHz": 80.3, "highest_NQR_line_MHz": 40.4}, "As2": {"Vzz_1e21_V_per_m2": 6.5, "asymmetry": 0.21, "Vzz_axis": "towards a neighbouring Ni", "isotope": "75As", "quadrupole_coupling_size_MHz": 48.9, "highest_NQR_line_MHz": 24.6}, "As3": {"Vzz_1e21_V_per_m2": -1.88, "asymmetry": 0.65, "Vzz_axis": "along b", "isotope": "75As", "quadrupole_coupling_size_MHz": 14.2, "highest_NQR_line_MHz": 7.55}, "As4": {"Vzz_1e21_V_per_m2": 11.3, "asymmetry": 0.85, "Vzz_axis": "at 54° to its shortest bond (to Ni)", "isotope": "75As", "quadrupole_coupling_size_MHz": 84.9, "highest_NQR_line_MHz": 47.3}}}, "ground_state": {"method": "r²SCAN", "program": "our DFT code", "energy_above_hull_meV_per_atom": 7, "magnetic_order": "none"}, "notes_on_the_results": {"notes": ["In 10²¹ V/m², Vzz comes out as +2.09 (asymmetry 0.46) at Pd1 and −3.7 (asymmetry 0.70) at Pd2. That isn't given as a value, since it's what is left of large parts that cancel, on which our codes have disagreed.", "By Löwdin's projections, As1's p orbital along the axis of Vzz holds 1.22 electrons, and the two across it 1.33 each on average; As2's p orbital along the axis of Vzz holds 1.29 electrons, and the two across it 1.32 each on average; As4's p orbital along the axis of Vzz holds 1.20 electrons, and the two across it 1.32 each on average. These counts move charge from anions to cations, so they compare only between sites with like neighbours, and to about 0.03 electron. In our tests an imbalance of under 0.2 electron followed the gradient poorly.", "The gradient at Ni1 and Ni2 is less sure than the known error says. In our repeats of gradients over 0.3 × 10²¹ V/m² that passed our other checks, our DFT code's and VASP's sizes differed by over a quarter at 17 of 48 sites of Ni and 12 of 44 of Ir, against 4% of all others.", "At Hf, Zr, Ti, Ni1 and Ni2, a coarser mesh of k-points may change the gradient by up to a quarter, or by 0.04 × 10²¹ V/m² where it is small.", "Where the asymmetry is near 1, Vzz's sign and axis say little."]}, "run_times": {"this_property": ["Our DFT code, r²SCAN single point with electric field gradients, 2 runs (11 atoms): 29 s (480 k-points) and 64 s (1,008 k-points) on 16 vCPUs (AMD EPYC).", "Our DFT code, r²SCAN single point (11 atoms, 480 k-points): 36 s on 16 vCPUs (AMD EPYC).", "Together these used 34 vCPU-minutes."]}}